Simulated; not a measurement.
{"material": "A free film of polar orthorhombic (Pca2₁) ZrO2 with (011) faces, 8 layers of cations thick, at its crystal's own lattice, with 3 × (O added as a peroxide) on each face of the cell", "series": ["A free film of polar orthorhombic (Pca2₁) ZrO2 with (011) faces, 8 layers of cations thick, at its crystal's own lattice, with both faces ended alike. What changes is the ending.", "A free film of a compound in the phase polar orthorhombic (Pca2₁) with (011) faces, 8 layers of cations thick, at its crystal's own lattice, with 3 × (O added as a peroxide) on each face of the cell. What changes is the compound.", "A free film of ZrO2 with faces that come from the fluorite cube's {110}, 8 layers of cations thick, at its crystal's own lattice, with 3 × (O added as a peroxide) on each face of the cell. What changes is the phase and its face.", "A free film of polar orthorhombic (Pca2₁) ZrO2 with (011) faces, 8 layers of cations thick, at its crystal's own lattice, with n × (O added as a peroxide) on each face of the cell. What changes is the number n."], "method": "Plane-wave PAW DFT in VASP 6.6.1, with static nuclei and a 600 eV cutoff, on a neutral periodic film of Zr16O38 with 14 Å of vacuum and a dipole correction. It was cut from the crystal's r²SCAN+rVV10 structure (indexed on a cell of 5.273, 5.062 and 5.085 Å at 90.0°, 90.0° and 90.0°), with a face of 5.273 × 7.175 Å at 90.0°. Energies are on a 2×1 k-mesh that is shifted off Γ. Levels are on a 2×2 one with Γ, which can miss a band's edge, and so are HSE06's energies, as differences from r²SCAN+rVV10's. One-shot HSE06 is HSE06's energy and levels on r²SCAN+rVV10's orbitals, without self-consistency. There is no vibrational energy, substrate or electrode. The learned potential PET-MAD, with an electrostatic term of ours, relaxed 1234 arrangements of a face on 1 cut of the crystal, with the inside held, and then 48 whole films. It also relaxed 3 starts made from the forms that like films take at another thickness or strain, in a smaller cell or in a like compound. With steps from PET-MAD, r²SCAN+rVV10 relaxed 3 structures, and this is the lowest that keeps the phase. The others ended +0.01 and +0.05 eV from it. No larger cell was searched, and no other phase unless this film or a like one fell into it. Every atom was free, with no symmetry. The other functionals' values are single points on that structure and on its crystal's. By our own marks, a film keeps its phase if at most a twentieth of its middle layers' bonds break, as few are new, and as vectors they lie within 0.35 Å of the crystal's on average. A bond that moves by over 1.2 Å counts as broken.", "known_errors": ["We have no measured energy for this sort of ending.", "The crystals' ionisation energies in HSE06, one-shot or self-consistent, against 9 from photoemission on oxides and GaN: 7% off on average (our mark is 10%), and 3 are too large in size; the changes between them are 71% off (mark 50%), and 24 of 27 go the right way. This missed our marks.", "A search with twice the effort, from another seed, found a lower form, by over 0.02 J/m², in 3 of 34 films with an ending or moved ions that keep their phase. The largest gain was 0.09 J/m², or 8% of their mean surface energy.", "The records give the forms so found, but a film with no such start may have missed as much.", "In PBEsol, Quantum ESPRESSO's energies for each area differ from VASP's by 1.1% on average, in 82 of our bare films.", "On average over the 319 of our bare ZrO2 films that had both, one-shot HSE06 differs from self-consistent HSE06 by 0.2% in the energy for each area, +0.05 eV (+0.6%) in the ionisation energy and +0.12 eV (+2.4%) in the gap."], "doubts": ["Some of these results are doubtful; see the notes after them."], "thickness_at_the_crystal's_density_nm": 1.43, "r²SCAN+rVV10_phase": "Of the 81 bonds that its middle has as cut, it has broken 1, and it has made 1 new. As vectors they lie 0.24 Å from the crystal's. The coordination there is 6.3. So it keeps its phase.", "energies": {"about": "The film's energy over that of its crystal and the gases, for the area of its two faces, so it's their mean. The cell takes up 3 O2, as free molecules at 0 K.", "excess_energy_J_per_m2": {"r²SCAN+rVV10": 2.381, "r²SCAN": 2.262, "PBEsol": 1.949, "LDA": 1.801, "one-shot HSE06": 2.296, "spread_as_percent_of_the_main_value": 24}, "the_compound's_usual_phase": "monoclinic (P2₁/c)", "the_film's_energy_over_that_phase's_crystal_and_the_gases_meV_per_cation": {"r²SCAN+rVV10": 737.5, "r²SCAN": 717.8, "PBEsol": 627.5, "LDA": 571.8, "one-shot HSE06": 740.1}, "its_own_crystal's_part_of_that_meV_per_cation": {"r²SCAN+rVV10": 34.8, "r²SCAN": 50.0, "PBEsol": 52.3, "LDA": 40.1, "one-shot HSE06": 62.4}, "coverage": "7.93 × (O added as a peroxide) per nm²", "energy_of_the_change_from_the_bare_film_eV": {"for": "each (O added as a peroxide)", "r²SCAN+rVV10": 0.349, "r²SCAN": 0.45, "PBEsol": 0.296, "LDA": -0.001, "one-shot HSE06": 0.574, "methods_agree_on_the_sign": "too close to tell"}}, "r²SCAN+rVV10_stress": {"about": "The film's stress beyond its crystal's, as the mean of its two faces. It's positive where a face would shrink, and x is along the cell's first axis.", "excess_stress_N_per_m": {"xx": -2.1, "yy": -1.35, "xy": -0.97}}, "r²SCAN+rVV10_polarisation": {"the_crystal's_bound_charge_by_formal_charges": "0.91 e on each face of the cell (39 μC/cm²), positive on the bottom", "cations'_mean_shift_against_the_anions_along_x_y_and_the_normal_A": {"in_the_crystal": [0.0, 0.205, -0.204], "in_the_film's_middle": [0.004, 0.178, -0.05]}, "about_that_shift": "The film's is the crystal's, plus the mean change in each middle cation's offset from the centre of the 8 anions that are its nearest in the unstrained crystal.", "that_shift_in_the_middle_along_the_crystal's_as_percent_of_it": 56}, "levels_eV": {"the_top's_vacuum_over_the_bottom's": {"r²SCAN+rVV10": 1.04, "r²SCAN": 1.04, "PBEsol": 0.95, "LDA": 0.96}, "about_the_edges": "Against the vacuum beside each face. The film's own edges are its last filled and first empty levels, wherever in the film they lie. The crystal's edges are those of the bulk, placed by the mean potential at the middle layers' cations, so they leave out surface states and confinement.", "the_film's_own_edges": {"r²SCAN+rVV10": {"top": {"ionisation_energy": 7.74, "electron_affinity": 4.93}, "bottom": {"ionisation_energy": 6.7, "electron_affinity": 3.89}, "gap": 2.81}, "one-shot HSE06": {"top": {"ionisation_energy": 8.61, "electron_affinity": 4.4}, "bottom": {"ionisation_energy": 7.56, "electron_affinity": 3.36}, "gap": 4.21}}, "the_crystal's_edges": {"r²SCAN+rVV10": {"top": {"ionisation_energy": 8.79, "electron_affinity": 4.4}, "bottom": {"ionisation_energy": 7.75, "electron_affinity": 3.36}, "gap": 4.38}, "one-shot HSE06": {"top": {"ionisation_energy": 9.54, "electron_affinity": 3.93}, "bottom": {"ionisation_energy": 8.49, "electron_affinity": 2.89}, "gap": 5.61}}, "change_in_the_crystal's_ionisation_energy_from_the_bare_film_as_the_faces'_mean": {"r²SCAN+rVV10": 2.08, "one-shot HSE06": 2.08, "methods_agree_on_the_sign": "yes"}, "a_triplet's_energy_over_this_state_in_r²SCAN+rVV10": "about 3.6. "}, "r²SCAN+rVV10_structure": {"about": "Coordinations are Hoppe's effective ones, with their weighted bond lengths. An anion's charge is Bader's, with its hydrogens'. A face's anions are those down to 1.2 Å under its outer layer of cations.", "space_group_within_0.05_A": "P1", "its_cut_leaves_two_like_faces": false, "the_crystal": {"coordination": 6.8, "bond_A": 2.148, "bader_charge_e": 2.68, "anions": ["4 O on 3 cations at 2.12 Å, -1.33 e", "4 O on 4 cations at 2.19 Å, -1.35 e"]}, "layers_of_cations_from_the_top": {"coordination": [7.2, 6.7, 6.3, 6.3, 6.5, 6.2, 7.0, 6.6], "bond_A": [2.163, 2.138, 2.13, 2.129, 2.133, 2.125, 2.152, 2.118], "bader_charge_e": [2.61, 2.68, 2.68, 2.68, 2.68, 2.67, 2.68, 2.61]}, "spacings_between_them_A": [1.66, 1.942, 1.759, 1.86, 1.737, 1.928, 1.591], "their_changes_from_the_crystal's_percent": [-7.4, 8.3, -2.0, 3.7, -3.2, 7.5, -11.3], "each_face's_anions_and_any_foreign_ones_inside": {"top": ["1 O on 3 cations at 2.09 Å, -1.28 e", "2 O of a peroxide on 1 cation at 2.02 Å, -0.54 e", "1 O of a peroxide on 2 cations at 2.29 Å, -0.57 e", "3 O of a peroxide on 3 cations at 2.26 Å, -0.77 e"], "bottom": ["1 O on 3 cations at 2.08 Å, -1.31 e", "2 O of a peroxide on 1 cation at 2.03 Å, -0.52 e", "2 O of a peroxide on 2 cations at 2.26 Å, -0.69 e", "2 O of a peroxide on 3 cations at 2.24 Å, -0.78 e"]}, "cell_A": [[5.273, 0.0, 0.0], [0.0, 7.175, 0.0], [0.0, 0.0, 29.2]], "fractional_positions": {"O": "0.2337 0.0643 0.7611; 0.7481 0.8309 0.7580; 0.6523 0.4449 0.7564; 0.7187 0.9766 0.7233; 0.2318 0.9379 0.7215; 0.2311 0.4876 0.7160; 0.7186 0.4334 0.7076; 0.1394 0.2167 0.6636; 0.7254 0.7115 0.6565; 0.6284 0.1508 0.6562; 0.2227 0.7519 0.6532; 0.3486 0.4663 0.6079; 0.8429 0.4246 0.5949; 0.8179 0.9565 0.5926; 0.3237 0.9866 0.5868; 0.1669 0.7102 0.5453; 0.6611 0.6701 0.5326; 0.2305 0.2479 0.5320; 0.7317 0.2046 0.5272; 0.3600 0.9668 0.4815; 0.8759 0.9045 0.4712; 0.2960 0.5008 0.4695; 0.7938 0.4628 0.4657; 0.1633 0.2239 0.4232; 0.6531 0.1560 0.4106; 0.2439 0.7458 0.4048; 0.7374 0.7085 0.4016; 0.8828 0.3875 0.3527; 0.3540 0.4718 0.3495; 0.2858 0.0097 0.3467; 0.7943 0.9698 0.3427; 0.7394 0.6317 0.2956; 0.2238 0.7334 0.2900; 0.3024 0.2068 0.2812; 0.8050 0.2448 0.2802; 0.7249 0.7947 0.2653; 0.3035 0.3495 0.2454; 0.8174 0.1304 0.2389", "Zr": "0.5023 0.6943 0.7171; 0.4264 0.2246 0.7158; 0.9520 0.9726 0.6635; 0.0329 0.4973 0.6558; 0.4957 0.7354 0.5948; 0.5342 0.2239 0.5914; 0.0401 0.9840 0.5351; 0.9836 0.4757 0.5307; 0.4857 0.2396 0.4716; 0.5444 0.7301 0.4667; 0.0382 0.4961 0.4118; 0.9958 0.9822 0.4077; 0.4934 0.7577 0.3446; 0.5612 0.2262 0.3428; 0.0822 0.4693 0.2934; 0.0188 0.9765 0.2850"}}, "notes_on_the_results": {"doubts": ["By formal charges, the crystal's polarisation and any moved ions leave over 11 μC/cm² on each face. So its energy and stress include those of the field and the changed polarisation throughout it, and aren't its faces' own.", "The bare film that its change counts from is only metastable, 0.37 J/m² over one that has left the phase, in r²SCAN+rVV10."]}, "run_times": ["a crystal's r²SCAN+rVV10 relaxation in VASP, with steps from PET-MAD, 10 runs (12 to 24 atoms): 274 to 1,537 s each on 16 vCPUs (AMD EPYC, Intel Xeon).", "a search of the faces with the learned potential PET-MAD, 5 runs (48 to 54 atoms): 313 to 777 s each on 16 vCPUs (AMD EPYC, Intel Xeon).", "a film's r²SCAN+rVV10 relaxation in VASP, with steps from PET-MAD, 9 runs (48 to 54 atoms): 595 to 2,291 s each on 16 vCPUs (AMD EPYC, Intel Xeon).", "relaxations with the learned potential PET-MAD, 4 runs (48 to 54 atoms): 34 to 58 s each on 8 vCPUs (AMD EPYC, Intel Xeon).", "a film's single points in VASP, in r²SCAN+rVV10, r²SCAN, PBEsol and the LDA, with Bader's charges by critic2, 2 runs (48 to 54 atoms): 622 to 748 s each on 16 vCPUs (AMD EPYC, Intel Xeon).", "a film's r²SCAN+rVV10 single point in VASP, as a triplet (54 atoms): 1,521 s on 16 vCPUs (AMD EPYC).", "a film's one-shot HSE06 single point in VASP, after one in r²SCAN+rVV10, 2 runs (48 to 54 atoms): 748 to 1,279 s each on 16 vCPUs (AMD EPYC).", "a crystal's single points in VASP, in r²SCAN+rVV10, r²SCAN, PBEsol and the LDA, with Bader's charges by critic2 (12 atoms): 174 s on 8 vCPUs (AMD EPYC).", "a crystal's one-shot HSE06 single point in VASP, after one in r²SCAN+rVV10, 3 runs (12 atoms): 171 to 197 s each on 8 vCPUs (AMD EPYC).", "a crystal's single points in VASP, in r²SCAN+rVV10, r²SCAN, PBEsol and the LDA, with Bader's charges by critic2, 2 runs (12 atoms): 179 to 240 s each on 16 vCPUs (AMD EPYC).", "a film's HSE06 single point in VASP, after one in r²SCAN+rVV10 (48 atoms): 6,086 s on 32 vCPUs (AMD EPYC).", "a crystal's HSE06 single point in VASP, after one in r²SCAN+rVV10 (12 atoms): 850 s on 32 vCPUs (AMD EPYC).", "a crystal's r²SCAN+rVV10 relaxation in VASP, with steps from PET-MAD, 2 runs (12 atoms): 330 to 446 s each on 8 vCPUs (Intel Xeon).", "a molecule's r²SCAN+rVV10 relaxation in VASP, with steps from PET-MAD, and its single points in the other functionals (2 atoms): 832 s on 16 vCPUs (AMD EPYC)."]}